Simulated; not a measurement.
{"formula": "VCrRuGa", "space_group": "F-43m", "property": "optical response and colour of a metal", "method": {"name": "r²SCAN", "program": "dft", "known_error": "In our tests on 21 metals, its reflectance near 633 nm missed the measured one by 4 percentage points in the median, but by 19 to 28 in copper, TiN and AuAl₂, and in an earlier test by 38 in VN."}, "notes": ["The spectrum is that of independent particles, without local fields or spin–orbit coupling. The free electrons' damping isn't calculated, but taken as 0.1 eV. The transitions between bands are smeared by 0.1 eV, and their lifetimes, which would smooth peaks and dips, are left out.", "A reflectance is a flat surface's at normal incidence, and the colour is that of its mirror reflection in daylight. They and ε are means over polarisations. The film is free-standing and has that mean ε, and the sunlight is AM1.5G. The sphere is far smaller than the wavelength, and a value for a range is a mean over photon energy.", "These are the figures of the magnetic order that is given, and can change much with that order. The plasma energy and colour can be far off if the moments are false.", "The lowest plasmon is taken as the first energy at which ε₁ rises through zero with an ε₂ under 2, or under 5 if that zero is sharp. The strongest peak of energy loss can lie far higher. Over 8 eV ε₁ often grazes zero, so the plasmon can be many eV wide, and another zero could have counted. Its energy hasn't been tested against measurement.", "The remaining notes are on the crystal's structure and ground state.", "r²SCAN puts the magnetic metals Cr, Fe and Co too low in energy beside many of their compounds, so one that has been made can seem unstable, most of all where that element is among its competing phases.", "r²SCAN can give a metal moments that are too large, or that the real one lacks, and can choose the wrong order."], "structure": {"cell": {"a": 5.991}, "sites": [["V", "4a", 0, 0, 0], ["Cr", "4c", 0.25, 0.25, 0.25], ["Ru", "4d", 0.75, 0.75, 0.75], ["Ga", "4b", 0.5, 0.5, 0.5]], "relaxed_in": "r²SCAN", "starting_structure": "a calculated one from the Open Quantum Materials Database"}, "values": {"unscreened_plasma_energy_of_free_electrons_eV": 3.36, "lowest_plasmon_eV": 19.39, "interband_onset_eV": null, "reflectance_percent": {"450 nm": 53, "550 nm": 51, "633 nm": 51, "650 nm": 50}, "permittivity_at_633_nm": {"ε1": 16, "ε2": 22}, "interband_ε2": {"0.5 eV": 34, "0.75 eV": 18, "1 eV": 14, "1.25 eV": 12, "1.5 eV": 22, "2 eV": 22, "3 eV": 30, "5 eV": 9.5}, "colour_CIELAB": {"L*": 77, "a*": 2, "b*": -2, "C*": 3}, "sunlight_absorbed_by_an_opaque_piece_percent": 48, "daylight_through_a_10_nm_film_percent": 18, "absorption_of_a_small_sphere_in_water_um2_per_um3": {"400 to 700 nm": 7.2, "700 to 1350 nm": 3.6}, "mean_interband_ε2_from_800_to_2500_nm": 18}, "ground_state": {"method": "r²SCAN", "program": "dft", "energy_above_hull_meV_per_atom": 13, "magnetic_order": "ferrimagnetic"}, "notes_on_the_results": {"notes": ["The mean ε₁ first rises through zero at 0.81 eV, but with an ε₂ of 19 that is too damped to count as a plasmon. The lowest zero that is sharp, or has little loss, is the plasmon at 19.39 eV.", "Up to 8 eV, the mean ε₂ of the transitions between bands has a local peak of 31 at 3.2 eV. It is already over 1 at 0.3 eV, the lowest energy that is looked at, so no onset is given. A clear window, in which it stays under 1 just above the plasmon, is looked for only where the plasmon lies under 5 eV.", "Between 0.5 and 5 eV, a small sphere of it in water absorbs with its most prominent peak at 0.88 eV, where its cross-section for each volume is 4.7 μm² per μm³ and ε is 3.8 + 17i. By 5 eV that cross-section has risen further, to 54. The sphere's plasmon needs ε₁ near −3.5 and a small ε₂."]}, "run_times": {"this_property": ["r²SCAN single point with independent-particle optics (4 atoms, 16×16×16 k-mesh, 62 bands, k·p interpolation between the k-points, spin-polarised): 66 s on 4 vCPUs (AMD EPYC)."]}}